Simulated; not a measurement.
{"formula": "CsB7O10(OH)2", "space_group": "C2/c", "property": "orbital make-up of the electronic states", "method": {"name": "r²SCAN, with Löwdin's projections of the states", "program": "our DFT code", "known_error": "In our tests on 61 crystals, our DFT code and VASP agreed within 0.05 eV on a centre and 1 point on a share nine times in ten, but another choice of orbitals often changes a share by 10 to 60% of itself, and typically moves a centre by 0.1 eV, or by 0.3 for an early metal's d and 0.7 for a metal's p."}, "notes": ["Our DFT code projects the states on free atoms' orbitals, made orthogonal by Löwdin's method, and our own script averages over energy, so counts and shares are approximate.", "A shell's centre is the mean energy of the middle 80% of its filled states, over all its element's atoms, and its marks are the means around their 10% and 90% points. Its count includes its share of the bonds, so a formally empty shell has one too.", "What a shell has below the lowest energy that is counted, as in the 2s bands of N, O and F, is left out, so its count can be short.", "Energies are from the valence-band top, and states are counted down to −12 eV, or −17 for Cs 5p. A shell may have gaps between its marks, so its centre is a mean and needn't be a level. Weight in a distant band can pull a mark far out, and the centre too.", "The shares of the highest filled and the lowest empty state are means over any states that are degenerate with them. Those within 0.3 eV can differ, since a flatter band nearby can outweigh that state.", "The empty d shell of Cs isn't projected on, so the other atoms' shares take in part of that weight.", "These states are calculated without spin–orbit coupling, which would split Cs 5p.", "The remaining notes are on the crystal's structure and ground state.", "The gap in r²SCAN is typically 20 to 30% too narrow, by our tests."], "caution": "Some of these results are doubtful; see the notes after them.", "values": {"filled_shells": {"Cs 5p": {"electrons_per_atom": 6.0, "centre_eV": -4.84, "lower_mark_eV": -5.1, "upper_mark_eV": -3.7}, "H 1s": {"electrons_per_atom": 0.4, "centre_eV": -6.22, "lower_mark_eV": -7.4, "upper_mark_eV": -2.6}, "B 2p": {"electrons_per_atom": 1.1, "centre_eV": -4.67, "lower_mark_eV": -7.3, "upper_mark_eV": -1.9}, "O 2p": {"electrons_per_atom": 4.9, "centre_eV": -2.83, "lower_mark_eV": -7.3, "upper_mark_eV": -0.5}}, "shares_within_0.3_eV_of_the_valence_band_top_percent": {"O 2p": 96, "B 2p": 3, "the rest": 2}, "shares_within_0.3_eV_of_the_conduction_band_bottom_percent": {"H 1s": 4, "O 2p": 2, "B 2p": 2, "the rest": 93}, "shares_of_the_highest_filled_state_percent": {"O 2p": 97, "B 2p": 2, "the rest": 1}, "shares_of_the_lowest_empty_state_percent": {"H 1s": 3, "O 2p": 1, "the rest": 95}}, "structure": {"cell": {"a": 9.111, "b": 9.582, "c": 11.967, "beta": 97.97}, "sites": [["Cs", "4e", 0, 0.1874, 0.25], ["H", "8f", 0.1438, 0.4619, 0.8083], ["B", "4e", 0, 0.7785, 0.25], ["B", "8f", 0.078, 0.1631, 0.9485], ["B", "8f", 0.1096, 0.3359, 0.5952], ["B", "8f", 0.2241, 0.4976, 0.4659], ["O", "8f", 0.0136, 0.2648, 0.5155], ["O", "8f", 0.0767, 0.134, 0.8389], ["O", "8f", 0.1109, 0.3135, 0.7069], ["O", "8f", 0.1321, 0.4718, 0.3686], ["O", "8f", 0.1665, 0.0967, 0.0351], ["O", "8f", 0.212, 0.4269, 0.5632]], "relaxed_in": "r²SCAN", "starting_structure": "a measured one from the Crystallography Open Database"}, "ground_state": {"method": "r²SCAN", "program": "our DFT code", "energy_above_hull_meV_per_atom": 0, "magnetic_order": "none"}, "notes_on_the_results": {"notes": ["The highest energy at which Cs 5p holds most of the states is −4.75 eV, and the next band begins 0.05 eV above that.", "The rest of the states lies in shells that aren't named, such as most elements' outer s, or in no orbital, as between the atoms. At the conduction-band bottom it is so large that the named shells are a poor description. Most metals' empty p shells aren't projected on, so their neighbours' counts and shares take in part of that weight."]}, "run_times": {"this_property": ["Our DFT code, r²SCAN single point with density of states (44 atoms, 48 k-points, 405-point k-mesh for the density of states): 98 s on 16 vCPUs (AMD EPYC)."]}}